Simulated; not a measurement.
{"formula": "TlFeCr2O8", "space_group": "C2/m", "property": "Bader charges", "method": {"name": "r²SCAN+U (U = 2.5 eV on Fe and 1 eV on Cr), with Bader's analysis of the density", "program": "our DFT code", "known_error": "In our tests on over 100 crystals, our DFT code's and VASP's mean charges of an element differed by 0.01 e in the median, and by about 0.3 e at most, in perchlorates, where our DFT code's match a calculation with all the electrons."}, "notes": ["Sites are numbered by element in the order of the structure's list, and are given only where an element's atoms differ by 0.05 e or more.", "A Bader charge is not an oxidation state: in a salt it's usually smaller, and in an alloy it also counts how the atoms share the space.", "Our own script averages the atoms' charges, and gives any maximum of the density on a bond between two like atoms of a non-metal or metalloid to those atoms.", "The values leave out spin–orbit coupling.", "The remaining notes are on the crystal's structure and ground state.", "In our tests on oxides, the gap in r²SCAN with a U missed measured ones by 0.5 eV on average, and was about as often too wide as too narrow.", "r²SCAN+U can choose the wrong magnetic order, or give one to a crystal that really has none."], "caution": "The crystal's structure or ground state is in some doubt; see the notes after the results.", "structure": {"cell": {"a": 8.698, "b": 5.509, "c": 7.824, "beta": 95.3}, "sites": [["Tl", "2a", 0, 0, 0], ["Fe", "2c", 0, 0, 0.5], ["Cr", "4i", 0.3746, 0, 0.7041], ["O", "4i", 0.2263, 0, 0.5592], ["O", "4i", 0.321, 0, 0.8943], ["O", "8j", 0.02, 0.2517, 0.3198]], "relaxed_in": "r²SCAN+U (U = 2.5 eV on Fe and 1 eV on Cr)", "starting_structure": "a calculated one from the Materials Project"}, "values": {"mean_charges_e": {"Tl": 0.92, "Fe": 2.03, "Cr": 2.21, "O": -0.92}, "charges_of_unlike_sites_e": {"O1": -0.92, "O2": -0.81, "O3": -0.98}, "mean_basin_volumes_Å3": {"Tl": 28.8, "Fe": 7.4, "Cr": 7.3, "O": 16.2}}, "ground_state": {"method": "r²SCAN+U", "program": "our DFT code", "energy_above_hull_meV_per_atom": 0, "magnetic_order": "antiferromagnetic"}, "notes_on_the_results": {"notes": ["The basins leave out 3% of the cell, where the density is under 0.001 electrons per bohr³.", "The remaining notes are on the crystal's structure and ground state.", "Learned potentials relaxed some other structures of this formula and put them higher, and DFT didn't calculate them, so one may still be lower."]}, "run_times": {"this_property": ["Our DFT code, r²SCAN+U single point with Bader charges (24 atoms, 120 k-points, spin-polarised): 43 s on 16 vCPUs (AMD EPYC)."]}}